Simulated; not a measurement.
{"formula": "Na2PbNpI8", "space_group": "P2/m", "property": "Bader charges", "method": {"name": "r²SCAN+U (U = 1 eV on Np), with Bader's analysis of the density", "program": "our DFT code", "known_error": "In our tests on over 100 crystals, our DFT code's and VASP's mean charges of an element differed by 0.01 e in the median, and by about 0.3 e at most, in perchlorates, where our DFT code's match a calculation with all the electrons."}, "notes": ["Sites are numbered by element in the order of the structure's list, and are given only where an element's atoms differ by 0.05 e or more.", "A Bader charge is not an oxidation state: in a salt it's usually smaller, and in an alloy it also counts how the atoms share the space.", "Our own script averages the atoms' charges, and gives any maximum of the density on a bond between two like atoms of a non-metal or metalloid to those atoms.", "The values leave out spin–orbit coupling.", "The remaining notes are on the crystal's structure and ground state.", "The ground state's moments on neptunium are the spins alone, without the orbital moments that spin–orbit coupling brings. The real moments on neptunium, and their order, may be quite different, or they may vanish.", "r²SCAN+U can choose the wrong magnetic order, or give one to a crystal that really has none."], "caution": "The crystal's structure or ground state is in some doubt; see the notes after the results.", "values": {"mean_charges_e": {"Na": 0.87, "Pb": 1.05, "Np": 1.96, "I": -0.59}, "charges_of_unlike_sites_e": {"I1": -0.69, "I2": -0.61, "I3": -0.53}, "mean_basin_volumes_Å3": {"Na": 10.7, "Pb": 27.6, "Np": 21.5, "I": 54.8}}, "structure": {"cell": {"a": 7.223, "b": 9.348, "c": 7.692, "beta": 92.76}, "sites": [["Na", "2i", 0, 0.2419, 0], ["Pb", "1g", 0.5, 0, 0.5], ["Np", "1h", 0.5, 0.5, 0.5], ["I", "2m", 0.2406, 0, 0.1592], ["I", "2n", 0.2516, 0.5, 0.1747], ["I", "4o", 0.2644, 0.2692, 0.6524]], "relaxed_in": "r²SCAN+U (U = 1 eV on Np)", "starting_structure": "a calculated one from the Alexandria database"}, "ground_state": {"method": "r²SCAN+U", "program": "our DFT code", "energy_above_hull_meV_per_atom": 55, "magnetic_order": "antiferromagnetic", "kind_of_order_is_decided_in_this_method": false}, "notes_on_the_results": {"notes": ["The remaining notes are on the crystal's structure and ground state.", "The magnetic order is undecided, since the lowest states are too close to rank with confidence. The spins lie 7.2 Å or more apart and hardly couple, so they would be paramagnetic at all but the lowest temperatures.", "The gap depends on the order: in r²SCAN+U and on the same k-points, another state, with a net moment of 3.0 μB per formula unit, has a gap that is 0.05 eV narrower.", "The ground state's band edges weren't searched for again with spin–orbit coupling, so its gap with that may be too wide."]}, "run_times": {"this_property": ["Our DFT code, r²SCAN+U single point with Bader charges (24 atoms, 36 k-points, spin-polarised): 98 s on 16 vCPUs (Intel Xeon)."]}}